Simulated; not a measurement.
{"formula": "BaYCuSeS2", "space_group": "Cmcm", "property": "electric field gradients and quadrupole couplings", "method": {"name": "r²SCAN", "program": "dft", "known_error": "In our tests on 74 crystals, 83 quadrupole couplings of various elements lay typically 10% from the measured ones, and within 25% four times in five, though small ones can be far off."}, "notes": ["The gradients are for atoms at rest. Vzz is the tensor's principal value of largest size. A coupling is the size of eQVzz/h, for the isotope's tabulated quadrupole moment Q (Stone, IAEA, INDC(NDS)-0833, 2021).", "The remaining notes are on the crystal's structure and ground state.", "r²SCAN puts Cu's and Ag's filled d levels too high, so such a compound's gap is typically 0.6 to 1.1 eV too narrow, and can close."], "caution": "Some of these results are doubtful; see the notes after them.", "structure": {"cell": {"a": 4.056, "b": 13.781, "c": 10.526}, "sites": [["Ba", "4c", 0, 0.2439, 0.25], ["Y", "4a", 0, 0, 0], ["Cu", "4c", 0, 0.532, 0.25], ["Se", "4c", 0, 0.9259, 0.25], ["S", "8f", 0, 0.3732, 0.5679]], "relaxed_in": "r²SCAN", "starting_structure": "a calculated one from the Open Quantum Materials Database"}, "values": {"sites": {"Ba": {"Vzz_1e21_V_per_m2": 3.22, "asymmetry": 0.44, "isotope": "137Ba", "quadrupole_coupling_size_MHz": 18.4, "highest_NQR_line_MHz": 9.48}, "Y": {"Vzz_1e21_V_per_m2": -1.78, "asymmetry": 0.15}, "Cu": {"Vzz_1e21_V_per_m2": -1.93, "asymmetry": 0.96, "Vzz_axis": "along c", "isotope": "63Cu", "quadrupole_coupling_size_MHz": 10.3, "highest_NQR_line_MHz": 5.87}, "Se": {"Vzz_1e21_V_per_m2": -7.72, "asymmetry": 0.66}, "S": {"Vzz_1e21_V_per_m2": 4.18, "asymmetry": 0.18, "isotope": "33S", "quadrupole_coupling_size_MHz": 7.01, "highest_NQR_line_MHz": 3.52}}}, "ground_state": {"method": "r²SCAN", "program": "dft", "energy_above_hull_meV_per_atom": 21, "magnetic_order": "none"}, "notes_on_the_results": {"notes": ["By Löwdin's projections, Cu's d orbitals hold 9.78 electrons, and dxy + dx²−y² − (dxz + dyz)/2 − dz² is +0.02, with z along the axis of Vzz. These counts move charge from anions to cations, so they compare only between sites with like neighbours, and to about 0.03 electron. A positive imbalance makes Vzz more positive, but uneven p orbitals, which aren't counted, often outweigh it.", "Where the asymmetry is near 1, Vzz's sign and axis say little."]}, "run_times": {"this_property": ["r²SCAN single point with electric field gradients (12 atoms, 144 k-points): 20 s on 4 vCPUs (AMD EPYC).", "r²SCAN single point (12 atoms, 144 k-points): 29 s on 4 vCPUs (AMD EPYC).", "Together these used 3.3 vCPU-minutes."]}}